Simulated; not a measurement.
{"formula": "BaC2", "space_group": "C2/c", "property": "electric field gradients and quadrupole couplings", "method": {"name": "r²SCAN", "program": "dft", "known_error": "In our tests on 74 crystals, 83 quadrupole couplings of various elements lay typically 10% from the measured ones, and within 25% four times in five, though small ones can be far off."}, "notes": ["The gradients are for atoms at rest. Vzz is the tensor's principal value of largest size. A coupling is the size of eQVzz/h, for the isotope's tabulated quadrupole moment Q (Stone, IAEA, INDC(NDS)-0833, 2021).", "The remaining notes are on the crystal's structure and ground state.", "The gap in r²SCAN is typically 20 to 30% too narrow, by our tests."], "values": {"sites": {"Ba": {"Vzz_1e21_V_per_m2": 3.94, "asymmetry": 0.58, "Vzz_axis": "at 76° to its shortest bond (to C)", "isotope": "137Ba", "quadrupole_coupling_size_MHz": 22.5, "highest_NQR_line_MHz": 11.9}, "C": {"Vzz_1e21_V_per_m2": -6.8, "asymmetry": 0.02}}}, "structure": {"cell": {"a": 7.572, "b": 4.78, "c": 8.185, "beta": 108.81}, "sites": [["Ba", "4e", 0, 0.1864, 0.25], ["C", "8f", 0.2323, 0.3495, 0.9472]], "relaxed_in": "r²SCAN", "starting_structure": "a calculated one from the Materials Project"}, "ground_state": {"method": "r²SCAN", "program": "dft", "energy_above_hull_meV_per_atom": 44, "magnetic_order": "none"}, "run_times": {"this_property": ["r²SCAN single point with electric field gradients (6 atoms, 288 k-points): 7 s on 4 vCPUs (AMD EPYC)."]}}